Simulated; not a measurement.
{"formula": "YAg2GaS4", "space_group": "P1", "property": "point defect", "of": {"defect": "Ag on Y's site", "site": ["Y", "1a", 0.8565, 0.0787, 0.4417]}, "method": {"name": "HSE06 supercell at one k-point, with the atoms held where r²SCAN left them after a search in PBEsol, and corrected for its size", "program": "VASP 6.6.1, with our DFT code for the band gap and the permittivities, and pydefect 0.10.1 for the correction"}, "notes": ["Only the nearest neighbours are listed, so longer bonds may be left out.", "The remaining notes are on the crystal's structure and ground state.", "r²SCAN puts Cu's and Ag's filled d levels too high, so such a compound's gap is typically 0.6 to 1.1 eV too narrow, and can close."], "caution": "Some of these results are doubtful; see the notes after them.", "structure": {"cell": {"a": 7.535, "b": 7.786, "c": 7.801, "alpha": 103.25, "beta": 109.99, "gamma": 112.96}, "sites": [["Ag", "1a", 0, 0, 0], ["Ag", "1a", 0.2212, 0.9388, 0.4368], ["Ag", "1a", 0.4782, 0.1818, 0.1636], ["Ag", "1a", 0.7244, 0.4127, 0.9578], ["Y", "1a", 0.3793, 0.5927, 0.9736], ["Y", "1a", 0.8565, 0.0787, 0.4417], ["Ga", "1a", 0.4332, 0.5495, 0.5205], ["Ga", "1a", 0.9695, 0.5799, 0.5732], ["S", "1a", 0.2873, 0.372, 0.1832], ["S", "1a", 0.3479, 0.3088, 0.6533], ["S", "1a", 0.3521, 0.7784, 0.6914], ["S", "1a", 0.4241, 0.8868, 0.2559], ["S", "1a", 0.812, 0.7776, 0.6268], ["S", "1a", 0.8255, 0.7899, 0.1558], ["S", "1a", 0.8793, 0.3556, 0.2738], ["S", "1a", 0.929, 0.3911, 0.7578]], "relaxed_in": "r²SCAN", "starting_structure": "a calculated one from the Alexandria database"}, "values": {"host_band_gap_eV": 1.76, "stable_charges": null, "transition_levels": [{"charges": "0/-2", "above_valence_band_eV": null, "below_conduction_band_eV": null}]}, "ground_state": {"method": "r²SCAN", "program": "our DFT code", "energy_above_hull_meV_per_atom": 92, "magnetic_order": "none"}, "notes_on_the_results": {"notes": ["Charges from 0 to −4 were calculated, in a supercell of 64 atoms whose images lie 12.2 Å apart. There, at one mean-value k-point, away from Γ, VASP relaxed 18 defect structures with PBEsol, and then, with r²SCAN, the best at each charge that the defect held. A relaxation stops, often at its first step in the second functional, once it is predicted to gain under 4 meV more in the first or 8 meV in the second, and that gain is counted. One that runs out of steps may have up to 50 meV left. The size correction (after Kumagai and Oba) uses a static permittivity of 10.6 to 13.5 by axis. Of two sites it is on the one that is lowest at a charge of −2, by 0.15 eV in PBEsol. Its other charges were started only there, and on another site its levels may differ.", "VASP then ran HSE06 on three of the defect's structures and on the perfect cell, with the atoms held. Those are the states that were stable in r²SCAN or might become so, with any other spin that lay lowest in PBEsol but that neither of the two could hold, and the hybrid hasn't tested any other charge. The valence-band top is the perfect cell's highest level, moved by r²SCAN's step from its k-point to the true top, and the gap of 1.8 eV is HSE06's by our DFT code.", "As the Fermi level rises through the gap, the defect's charge seems to go from 0 to −2. (0/−2) isn't settled: at a charge of −1, the search for a trapped hole found only one that has at most a quarter of its orbital on any one atom, and whose depth this method can't give. Such a carrier can still be a small polaron that one atom shares with its neighbours. By r²SCAN or r²SCAN+rVV10, with the self-interaction taken out, most that we examined had over two thirds of their orbital on seven atoms. Whatever that state's energy, the charges 0 and −2 cross 0.56 eV above the valence-band top and 1.20 eV below the conduction-band bottom. The charge of 0 may not be stable at all, since the state at a charge of −1 may lie lower. No positive state was found to be stable in the gap.", "Counting from the valence-band top, the study from r²SCAN's energies, in the same gap, has (0/−2) unsettled at 0.82 eV. Not all of that study's levels are settled.", "At a charge of −2, it has 4 S at 2.59 to 2.76 Å, where Y had 6 S at 2.63 to 2.99 Å (of which 2 S are now 3.22 to 3.88 Å away), and lies 0.7 Å off the site. At a charge of 0, it has 6 S at 2.53 to 3.09 Å and 1 Ag at 2.99 Å, where Y had 6 S at 2.63 to 2.99 Å.", "At a charge of −4 at least one starting structure didn't settle, or rearranged the whole cell, and is left out. Where Ag has a partly filled d or f shell, its levels are less sure, since its structures and spins come from semilocal functionals, and a hybrid too can misplace such a shell. No run was made at a positive charge, since the search stops where PBEsol shows no level of the defect's own for more holes, so such a state isn't ruled out.", "The study in r²SCAN has these doubts, which the hybrid hasn't tested. A separate search, for the crystal's doping limits, found this defect lower, with a formation energy at the valence-band top of 1.41 eV at a charge of −1, though perhaps on another site. So a stable charge or a level may be missing or wrong here."], "on_the_method": {"known_error": "This sort of defect wasn't checked systematically, but donors' levels deeper than 0.1 eV were 0.3 eV from measured ones on average, and anion vacancies' 0.5 eV."}}, "run_times": {"this_property": ["Our DFT code, r²SCAN single point (16 atoms, 3×3×3 k-mesh): 25 s on 4 vCPUs (Intel Xeon).", "Our DFT code, HSE06 single point (16 atoms, 48 k-points): 3.5 min on 32 vCPUs (Intel Xeon).", "Our DFT code, r²SCAN single point with band energies (16 atoms, 4×4×4 k-mesh, bands at 4 k-points): 21 s on 16 vCPUs (Intel Xeon).", "Our DFT code, r²SCAN DFPT Γ-point phonons, permittivity and Born charges with their ground state (16 atoms, 4×4×4 k-mesh, further k-points of its own for the field's response): 5.7 min on 16 vCPUs (Intel Xeon).", "pydefect, finite-size charge corrections, 28 runs: 2 to 4 s each on 4 vCPUs, summing to 78 s.", "Its runs, timed or not, include those on the perfect crystal, and the semilocal search for the defect's structures."]}}